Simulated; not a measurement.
{"film": "Ru", "face": "Ru(10-15)", "precursor": "Ru(C6H6)(chd)", "co_reactants": ["O2"], "abbreviations": {"chd": "1,3-cyclohexadiene, C6H8", "C6H6": "benzene, C6H6"}, "about": "A calculated cycle of thermal atomic layer deposition (ALD), in growth on one face of the film itself, so it says nothing of nucleation on another material. Its values are calculated, and use a measurement only where they say so. The precursor and the process may never have been tried, and volatility wasn't calculated. * marks an adsorbed species, (g) a gas and (s) a solid. Formulas show which atoms are joined, and no multiple bonds.", "caveat": "In rev-vdW-DF2's tests of this slab with Cl, CO and an adatom, a finer k-mesh than the energies' moved an energy of adsorption by up to 0.01 eV (0.6%), a wider cell (where the site was the same) by 0.01 eV (0.6%), and more held layers by 0.13 eV (7.0%), where the percentages are of those energies' mean size.", "series": ["Thermal ALD on Ru(10-15) with O2, in which the metal's precursor changes", "Thermal ALD on Ru(10-15) from Ru(C6H6)(chd), in which the co-reactant changes", "Thermal ALD from Ru(C6H6)(chd) and O2, in which the film or its face changes"], "conditions": "Ru(C6H6)(chd) at 10 Pa for 2 s, then O2 at 100 Pa for 10 s, each followed by 5 s in vacuum.", "method": {"slab": "The slab was cut from the crystal at rev-vdW-DF2's lattice (a = 2.711, c = 4.276 Å), and is 7.2 Å thick, with its lowest 50% of atoms held. It has narrow (0001) terraces, between steps of both close-packed sorts.", "dft": "Plane-wave PAW DFT in our DFT code. Each adsorbed fragment and each step was calculated alone on a slab about 11 to 14 Å wide. Learned potentials proposed poses and paths, and rev-vdW-DF2 gave the structures and the adsorbates' harmonic vibrations. r²SCAN+rVV10, optB88-vdW and RPBE are single points on those. optB88-vdW is close kin to rev-vdW-DF2, so their agreement shows little. RPBE has no dispersion, and can leave a molecule unbound on those structures, which acts as a false barrier to its landing, so its kinetics means little for bulky precursors.", "network": "The steps were listed by rule: the loss of each ligand, the scissions of small fragments, chosen transfers of H and of ligands, and the ways to volatile products. A step outside that list may be faster. A metal complex or silane that any of our cycles doses is taken only in the pose in which it lands, even where a step makes it on the face. Some have a form that is lower by 0.2 to about 2 eV, so such a step can be far too slow. A larger ligand breaks down only by the one or two routes that a rough search with the learned potential PET-MAD found easiest, and takes H in one order. That choice matters: for one Ru precursor, adding other cycles' carbon fragments cut the growth 7 to 600 times, and the precursor's own deposition thousands of times.", "rates": "Harmonic transition-state theory, on the adsorbates' own modes less a saddle's lowest, with those under 50 cm⁻¹ raised to that, and ideal gases with their full entropy. There's no tunnelling, and equivalent paths count once. Diffusion and a molecule's landing in its adsorbed state are assumed to have no barrier. An atom joins or leaves a solid, with no barrier, as a bare adatom. On a flat face a lone one usually lies well above the solid, so the last ligand may leave more easily at a real step or island. A metal atom can also do so with one of the face's O, as at a kink, and in a further run with one halogen. Either can give etching, which may or may not be real. Where DFT's layers of a compound film's own elements, or of Al or Zn, gather into islands, atoms also pass straight between those and the solids, which can speed etching as well as growth, though a step's values are a lone adatom's. Other atoms first have to leave theirs.", "simulation": "Our own mean-field rate equations, with 15 sites a nm² and nothing fitted to measurements, ran from the clean face for up to 100 cycles. Residues can go on building up for thousands, so even a growth that isn't marked as still changing may later fall, or stop. By-products never return, one with a metal, Si or B but no C or H leaves no faster than its vapour pressure in that functional allows (where it isn't also a reactant, and the calculated solids and 100 Pa of O2 can make it up; RPBE's is often many powers of ten above the others', and can give false etching), and the face keeps its structure. In a cycle, residues stay on top and block the face, and a solid that their chemical potentials favour is only noted. The precursor was also run by itself, on the steps that all its cycles on this face share, and once more with its metal's carbides, nitrides, oxides and phosphides free to grow and one atomic layer of the film within reach. Any carbon of its own can also become graphite, with no barrier, in a third such run, and in no other. In those three its own O, and its N except on a nitride, are crowded as its other fragments are. No other solid has a surface of its own, so the model can miss the growth of an oxide that ends a real window. The cycles ended sooner only where they repeated exactly, or were very slow to integrate. Any others are marked as still changing if their deposit varied by over 5% plus 0.005 atoms a nm² in the last 30, unless they swing. A swing's mean can depend on the time steps. Bare foreign adatoms that are under 1e-20 a site name no solid, unless the face also holds islands of them, or bare carbon chains.", "crowding": "A fragment's binding weakens as in DFT's layers of it, or of one with the same two or more atoms other than H, and steeply beyond the densest, which a small cell can make too sharp for a large ligand. Any other, and NH3, is raised by the layer's spreading pressure times its van der Waals footprint, and if it's volatile by at most its binding. Any attraction in DFT's layers is left out, unless single atoms gather into islands. A gas with a calculated vapour pressure counts as volatile above 1e-4 Pa, a sharp switch that can itself start or stop the growth. Only this cycle's own layers lend their curves, so another cycle on this face may crowd the same fragment differently. A molecule that may lie on top of the layer takes almost no room, so one that evaporates slowly can pile up past a layer. A metal complex's saddle is raised as its reactants are, and any other by the mean of its two sides. There are no hydrogen bonds between unlike species, so NH3 and H2O are hindered too much. In 5678 of our rev-vdW-DF2 calculations of a fragment or a saddle in a layer of another, made after this rule was chosen, the mean rise was 0.52 eV, and 0.80 eV by this rule, whose mean error was 0.50 eV (77% of the rises' mean size). 40% of those layers were of O, CO, Cl or F, and 75% on pure metals. A full layer can jam, since a step's products need their whole size in it, which can give a false lack of growth. Growth can be very sensitive to those sizes: making one residue 7% smaller cut one cycle's a hundredfold, and giving fragments that differ only in H their own sizes, in place of one, moved some onsets by over 200 K, in several functionals alike. The model also assumes that H crowds only H, that bare metal atoms crowd only each other, that a co-reactant's own O, N, halogen, Si, B, Al or Zn species crowd only each other (but for O beside a halide or oxide precursor), and that all the rest crowd each other. In DFT's layers those groups do crowd each other. The assumption stands in for a real layer's defects and for reactions on top of it, so the groups' amounts can add up to more than a real face holds. One further run has a single group. Where a layer was calculated in two cells, and its lone fragment binds more strongly in the wider one than in the narrower, that gain is left out, as is any smaller repulsion. Here an adsorbed metal atom with two or more O and nothing else is crowded as those O are, since by its footprint it would take the place of a layer of O. DFT's few cells of such oxides among O crowd them less than that, so their escape may be underestimated."}, "checks_against_measurements": ["This model missed our pass mark against published processes (70% of each outcome right, and temperatures within 50 K, better than guessing their median and 75% in order). So did an earlier version, whose cases guided its changes. It ran at its own doses, on flat faces, and is fitted to no case, but wasn't built blind to any. Growth counted, self-limited or not, at any temperature that the paper tried, unless one foreign solid stayed favoured. The figures are rev-vdW-DF2's. Its new cases are too few for a pass. Of 6 processes that grew the metal, it grew it in 3, but all of those are just old cases with one more dose. In 6 that grew an oxide or a nitride, it grew no metal, but nothing else either. For 7 precursors, its temperatures of decomposition were a mean 219 K from the published ones (42% of the absolute temperature; +162 K with its sign), or 120 K (23%; +40 K) if their carbon can become graphite, against 85 K for guessing their median. Many of the published ones are only upper bounds, and one is disputed. On the old cases, which are no test of the changes, it grew the metal in 19 of the 24 that did (RPBE in 4, and rev-vdW-DF2 in 2 if every adsorbate crowds every other), and wrongly in 3 of the 11 that didn't. It was off by 78 K (16%; +58 K) in 18 lowest reported temperatures of growth, against 47 K for guessing, and by 267 K (50%; +255 K) in 8 of decomposition, or 126 K (24%; +37 K) with graphite, against 86 K. Temperatures outside 50 to 650 °C count as those ends, and without graphite 9 of the 15 precursors didn't decompose below 650 °C. Most of the processes that grew the metal burn the ligands of Ru, Rh or Ir, and none confirms the model's growth from a chloride, or of a silicide or an aluminide.", "Against the tabulated enthalpies of 26 whole reactions of 12 precursors (halides, carbonyls and RuO₄), for each molecule of precursor, the mean absolute error was 1.57 eV (47% of the mean size) in rev-vdW-DF2, 1.59 (47%) in r²SCAN+rVV10, 1.94 (57%) in optB88-vdW and 1.76 (52%) in RPBE. Every one was too far uphill in every method, so the methods' spread doesn't show this error. VASP repeated three of them in all but RPBE, and was a further 0.05 to 0.36 eV uphill (2% to 13% of the error). In rev-vdW-DF2, 93 differences between them of over 0.3 eV (5.1 on average) were 15% off, and 95% had the right sign. So rev-vdW-DF2 missed our pass mark (0.5 eV and 15%). For 3 that burn two precursors' ligands, the mean absolute error was 5.53 eV (8.9% of the mean size) in rev-vdW-DF2, 4.46 (7.1%) in r²SCAN+rVV10, 5.67 (9.1%) in optB88-vdW and 4.88 (7.8%) in RPBE. So rev-vdW-DF2 missed our pass mark (the same).", "Against 15 barriers of small molecules on Ru, Rh, Ir and NiAl, derived from measurements (three are those of functionals that match molecular beams, one of them RPBE), the mean absolute error was 0.41 eV (46% of the mean size) in rev-vdW-DF2, 0.50 (55%) in r²SCAN+rVV10, 0.35 (39%) in optB88-vdW and 0.16 (18%) in RPBE. On average rev-vdW-DF2 put the 7 from the gas 0.56 eV (77%) too low, the 5 splittings on the surface 0.29 eV (31%) too low and the 3 recombinations 0.28 eV (22%) too high. In rev-vdW-DF2, 29 differences between them of over 0.2 eV (0.87 on average) were 58% off, and 86% had the right sign. So rev-vdW-DF2 missed our pass mark (0.2 eV and 25%, with differences under 50% off and 85% right in sign). RPBE met it. Trends between faces are barely tested. No measured case had a halogen, a precursor or a large ligand, or was on Mo or a silicide.", "Against 9 binding energies of H, O and small molecules on Ru, Rh and Ir, derived from measurements, the mean absolute error was 0.33 eV (29% of the mean size) in rev-vdW-DF2, 0.49 (43%) in r²SCAN+rVV10, 0.33 (29%) in optB88-vdW and 0.29 (25%) in RPBE. In rev-vdW-DF2, all of them were too strong. RPBE's error is mostly that of NH₃ and two alkanes, which it binds too weakly or not at all. In rev-vdW-DF2, 7 differences between them of over 0.2 eV (0.61 on average) were 25% off, and 100% had the right sign. So rev-vdW-DF2 missed our pass mark (0.2 eV and 25%, with differences under 50% off and 85% right in sign). Trends between faces are barely tested. No measured case had a halogen, a precursor or a large ligand, or was on Mo or a compound."], "this_network": {"fragments": 83, "steps": {"with a saddle": 147, "with no saddle on their lowest proposed path": 2, "with an estimated top": 2}, "layers": 12}, "how_steps_are_given": "Each functional's list is the reaction energy and the barrier (electronic, in eV), and log10 of the rate constant per second at 200, 300 and 400 °C. All are for the bare face, and count from reactants that lie apart, so crowding changes them. A rate is the constant times each reactant's coverage, and a landing's is for one site at its dose's pressure. The bonds and the prefactor are rev-vdW-DF2's, and the prefactor goes with the electronic barrier at 300 °C. The lists of fastest steps rank only scissions, chosen transfers and desorption, and not additions or most other reverse steps, which may be faster.", "cycle": {"simulation": "rev-vdW-DF2's at 275 °C", "outcome": "unlimited growth", "its last cycle's balance for each Ru atom, to two figures, without traces but with side reactions, which an endless supply of gas can make huge": "Ru(C6H6)(chd)(g) + 0.077 O2(g) → Ru(s) + 0.93 chd(g) + 1.1 C6H6(g) + 0.056 CO2(g) + 0.06 H2(g)", "route": "One closed route along that cycle's net flows, for one unit of Ru. Others run beside it, so its net reaction needn't be the balance. On balance this route takes up no O2.", "net": {"reaction": "Ru(C6H6)(chd)(g) → Ru(s) + chd(g) + C6H6(g)", "electronic energy, and free energy at 200, 300 and 400 °C with each gas at 1 bar, in eV": {"rev-vdW-DF2": [-0.85, -1.65, -1.8, -1.96], "r²SCAN+rVV10": [-0.75, -1.55, -1.71, -1.86], "optB88-vdW": [-0.95, -1.75, -1.9, -2.06], "RPBE": [-1.07, -1.87, -2.03, -2.18]}, "agreement": "The functionals agree on the sign at 300 °C, where they differ by up to 0.32 eV, or 17% of its mean size.", "by_other_methods": {"about": "Enthalpy at 298 K, partly from measurement. The gases and the solid's free atoms are in each method, in Gaussians, with rev-vdW-DF2's vibrations. The atoms condense by their elements' measured enthalpies of sublimation (CRC Handbook, 2000), and a compound forms from its elements in rev-vdW-DF2. It has no spin–orbit coupling, whose lowering of a heavy atom would put deposition further downhill. No rate or simulation uses it. Against the tabulated enthalpies of 12 reductions of gaseous halides and oxides by H₂, the mean absolute error was 0.46 eV (20% of the mean size) in ωB97M-V, 0.55 (23%) in ωB97M(2) and 0.35 (15%) in CCSD(T). So ωB97M-V missed our pass mark (0.5 eV and 15%). On the 26 reactions by which the slabs' methods were checked, the mean absolute error was 0.72 eV (21% of the mean size) in ωB97M-V, 0.85 (25%) in ωB97M(2) and 0.32 (9.4%) in CCSD(T). On the 3 that burn ligands, the mean absolute error was 1.68 eV (2.7% of the mean size) in ωB97M-V, 1.68 (2.7%) in ωB97M(2) and 0.32 (2.1%) in CCSD(T) (on the 1 that gave a value). No scored case had Rh or Ir.", "enthalpy_at_25_°C_eV": {"CCSD(T)": -0.6, "ωB97M-V": -1.21, "ωB97M(2)": -0.22}}}, "doses": [{"dose": "Ru(C6H6)(chd)", "sum": "Ru(C6H6)(chd)(g) → Ru(s) + chd(g) + C6H6(g)", "steps": [{"step": "Ru(C6H6)(chd)(g) → Ru(C6H6)(chd)*", "rev-vdW-DF2": [-4.08, 0.0, 3.7, 3.7, 3.6], "r²SCAN+rVV10": [-4.68, 0.0, 3.7, 3.7, 3.6], "optB88-vdW": [-3.79, 0.0, 3.7, 3.7, 3.6], "RPBE": [-1.02, 0.0, 3.7, 3.7, 3.6]}, {"step": "Ru(C6H6)(chd)* → Ru(chd)* + C6H6*", "note": "Its lowest proposed path had no saddle. Any further barrier is the height of a pose on that path over the lowest one.", "rev-vdW-DF2": [-1.95, 12.1, 12.4, 12.5], "r²SCAN+rVV10": [-2.04, 0.22, 11.1, 11.5, 11.8], "optB88-vdW": [-2.05, 0.0, 13.0, 13.1, 13.1], "RPBE": [-2.18, 0.0, 13.0, 13.1, 13.1], "log10_prefactor": 13.4}, {"step": "C6H6* → C6H6(g)", "rev-vdW-DF2": [2.53, 2.53, -10.4, -5.7, -2.5], "r²SCAN+rVV10": [2.88, 2.88, -14.1, -8.8, -5.1], "optB88-vdW": [2.37, 2.37, -8.6, -4.2, -1.2], "RPBE": [0.93, 0.93, 6.7, 8.4, 9.5], "log10_prefactor": 16.6}, {"step": "RuO(chd)* → RuO* + chd*", "rev-vdW-DF2": [-0.45, 0.52, 7.3, 8.3, 9.1], "r²SCAN+rVV10": [-0.43, 0.6, 6.5, 7.7, 8.5], "optB88-vdW": [-0.53, 0.43, 8.3, 9.1, 9.7], "RPBE": [-0.64, 0.37, 9.0, 9.7, 10.2], "bonds_at_the_saddle": "Ru–C 3.35 Å", "log10_prefactor": 12.9}, {"step": "chd* → chd(g)", "rev-vdW-DF2": [3.05, 3.05, -14.5, -8.9, -5.0], "r²SCAN+rVV10": [3.44, 3.44, -18.6, -12.3, -7.9], "optB88-vdW": [2.97, 2.97, -13.6, -8.1, -4.4], "RPBE": [1.6, 1.6, 0.9, 3.8, 5.8], "log10_prefactor": 17.9}, {"step": "RuO* → Ru(s) + O*, as at a kink, with no saddle by assumption", "reaction_energy_eV": {"rev-vdW-DF2": -0.44, "r²SCAN+rVV10": -0.44, "optB88-vdW": -0.43, "RPBE": -0.41}}, {"step": "Ru(chd)* + O* → RuO(chd)*", "rev-vdW-DF2": [0.49, 1.15, 1.0, 3.2, 4.7], "r²SCAN+rVV10": [0.52, 1.29, -0.5, 1.9, 3.6], "optB88-vdW": [0.52, 1.08, 1.7, 3.8, 5.2], "RPBE": [0.65, 1.22, 0.2, 2.5, 4.1], "bonds_at_the_saddle": "Ru–O 2.38 Å", "log10_prefactor": 13.3}]}]}, "competing_reactions": {"fastest_steps_of_each_reactant_and_ligand": {"Ru(C6H6)(chd)*": [{"step": "Ru(C6H6)(chd)* → Ru(chd)* + C6H6*", "values": "as above"}, {"step": "Ru(C6H6)(chd)* → Ru(cyclo[CCHCHCHCHCH])(chd)* + H*", "rev-vdW-DF2": [-1.94, 0.24, 11.7, 12.0, 12.2], "r²SCAN+rVV10": [-2.05, 0.24, 11.6, 11.9, 12.1], "optB88-vdW": [-1.95, 0.28, 11.2, 11.6, 11.8], "RPBE": [-1.9, 0.28, 11.2, 11.6, 11.8], "bonds_at_the_saddle": "C–H 1.56 Å", "log10_prefactor": 14.0}, {"step": "Ru(C6H6)(chd)* → Ru(C6H6)* + chd*", "note": "Its top is the highest of several saddles.", "rev-vdW-DF2": [-2.12, 0.35, 9.8, 10.3, 10.7], "r²SCAN+rVV10": [-2.17, 0.41, 9.0, 9.7, 10.2], "optB88-vdW": [-2.32, 0.22, 11.1, 11.4, 11.6], "RPBE": [-2.54, 0.39, 9.3, 10.0, 10.4], "bonds_at_the_saddle": "Ru–C 2.94 Å", "log10_prefactor": 13.3}, {"step": "Ru(C6H6)(chd)* → Ru(C6H6)(chd)(g)", "rev-vdW-DF2": [4.08, 4.08, -25.9, -18.1, -12.7], "r²SCAN+rVV10": [4.68, 4.68, -32.3, -23.5, -17.3], "optB88-vdW": [3.79, 3.79, -22.8, -15.6, -10.6], "RPBE": [1.02, 1.02, 6.6, 8.7, 10.1], "log10_prefactor": 17.7}], "O2*": [{"step": "O2* → 2 O*", "rev-vdW-DF2": [-3.57, 0.0, 13.0, 13.0, 13.0], "r²SCAN+rVV10": [-3.83, 0.02, 12.8, 12.9, 12.9], "optB88-vdW": [-3.57, 0.0, 13.0, 13.1, 13.1], "RPBE": [-3.41, 0.0, 13.0, 13.1, 13.1], "bonds_at_the_saddle": "O–O 1.51 Å", "log10_prefactor": 13.1}, {"step": "O2* → O2(g)", "rev-vdW-DF2": [2.83, 2.83, -13.4, -8.3, -4.7], "r²SCAN+rVV10": [2.8, 2.8, -13.1, -8.0, -4.4], "optB88-vdW": [2.86, 2.86, -13.8, -8.6, -4.9], "RPBE": [2.23, 2.23, -7.0, -3.0, -0.2], "log10_prefactor": 16.6}], "chd*": [{"step": "chd* → cyclo[CH2CHCHCHCHCH]* + H*", "rev-vdW-DF2": [-0.41, 0.24, 11.3, 11.6, 11.7], "r²SCAN+rVV10": [-0.49, 0.23, 11.4, 11.6, 11.8], "optB88-vdW": [-0.36, 0.32, 10.4, 10.8, 11.1], "RPBE": [-0.31, 0.35, 10.1, 10.6, 10.9], "bonds_at_the_saddle": "C–H 1.44 Å", "log10_prefactor": 13.6}, {"step": "chd* → chd(g)", "values": "as above"}], "C6H6*": [{"step": "C6H6* → cyclo[CCHCHCHCHCH]* + H*", "rev-vdW-DF2": [-0.25, 0.43, 9.5, 10.1, 10.5], "r²SCAN+rVV10": [-0.39, 0.34, 10.5, 10.9, 11.1], "optB88-vdW": [-0.13, 0.57, 8.1, 8.9, 9.4], "RPBE": [0.03, 0.72, 6.5, 7.5, 8.3], "bonds_at_the_saddle": "C–H 1.51 Å", "log10_prefactor": 13.9}, {"step": "C6H6* + O* → cyclo[CCHCHCHCHCH]* + OH*", "rev-vdW-DF2": [0.14, 1.42, -0.8, 1.5, 3.2], "r²SCAN+rVV10": [0.04, 1.46, -1.2, 1.2, 2.9], "optB88-vdW": [0.24, 1.53, -2.1, 0.5, 2.3], "RPBE": [0.36, 1.69, -3.7, -0.9, 1.1], "bonds_at_the_saddle": "C–H 1.46 Å, H–O 1.17 Å", "log10_prefactor": 14.0}, {"step": "C6H6* → C6H6(g)", "values": "as above"}]}, "the_precursor_alone": {"about": "One dose and purge of the precursor on the clean face at 400 °C, in rev-vdW-DF2's simulation.", "gases_given_off_less_taken_up_per_nm2": {"C6H6(g)": 120, "H2(g)": 65, "Ru(C6H6)(chd)(g)": -63, "chd(g)": 6.6}, "left_on_each_nm2": {"C2*": 8.5, "CHCHC*": 0.096}, "one_of_its_routes": "Ru(C6H6)(chd)(g) → Ru(s) + 2 C6H6(g) + H2(g)", "steps": [{"step": "Ru(C6H6)(chd)(g) → Ru(C6H6)(chd)*", "values": "as above"}, {"step": "Ru(C6H6)(chd)* → Ru(chd)* + C6H6*", "values": "as above"}, {"step": "Ru(chd)* → Ru(cyclo[CH2CHCHCHCHCH])* + H*", "rev-vdW-DF2": [-0.43, 0.28, 10.6, 11.0, 11.3], "r²SCAN+rVV10": [-0.45, 0.31, 10.3, 10.7, 11.1], "optB88-vdW": [-0.43, 0.3, 10.3, 10.8, 11.1], "RPBE": [-0.41, 0.3, 10.4, 10.8, 11.1], "bonds_at_the_saddle": "C–H 1.40 Å", "log10_prefactor": 13.4}, {"step": "Ru(cyclo[CH2CHCHCHCHCH])* → Ru* + cyclo[CH2CHCHCHCHCH]*", "note": "Its top is the highest of several saddles.", "rev-vdW-DF2": [0.04, 1.11, 1.4, 3.4, 4.7], "r²SCAN+rVV10": [0.03, 1.23, 0.2, 2.4, 3.9], "optB88-vdW": [0.03, 1.13, 1.3, 3.3, 4.6], "RPBE": [0.06, 1.47, -2.4, 0.2, 2.1], "bonds_at_the_saddle": "Ru–C 3.00 Å", "log10_prefactor": 13.1}, {"step": "cyclo[CH2CHCHCHCHCH]* → C6H6* + H*", "rev-vdW-DF2": [-0.55, 0.32, 10.6, 10.9, 11.2], "r²SCAN+rVV10": [-0.59, 0.34, 10.3, 10.7, 11.0], "optB88-vdW": [-0.48, 0.42, 9.5, 10.0, 10.5], "RPBE": [-0.33, 0.55, 8.1, 8.9, 9.5], "bonds_at_the_saddle": "C–H 1.42 Å", "log10_prefactor": 13.7}, {"step": "C6H6* → C6H6(g)", "times": "2", "values": "as above"}, {"step": "2 H* → H2*, with no saddle by assumption", "note": "Many starts of H2* fell apart as they relaxed on the learned potential PET-MAD, so the simulation lets it split and rejoin with no saddle, beside any path that has one. DFT didn't test that.", "reaction_energy_eV": {"rev-vdW-DF2": 0.68, "r²SCAN+rVV10": 0.75, "optB88-vdW": 0.67, "RPBE": 0.64}}, {"step": "H2* → H2(g)", "rev-vdW-DF2": [0.61, 0.61, 7.9, 9.0, 9.7], "r²SCAN+rVV10": [0.76, 0.76, 6.3, 7.6, 8.5], "optB88-vdW": [0.55, 0.55, 8.5, 9.5, 10.1], "RPBE": [0.41, 0.41, 10.0, 10.7, 11.1], "log10_prefactor": 14.3}, {"step": "Ru* → Ru(s)", "reaction_energy_eV": {"rev-vdW-DF2": -0.42, "r²SCAN+rVV10": -0.42, "optB88-vdW": -0.39, "RPBE": -0.36}}]}, "by_thermodynamics": {"about": "Each reactant's most favourable overall reaction by itself or with the film, whatever its rate, among the calculated solids and this network's gases, by rev-vdW-DF2's free energy at 300 °C.", "Ru(C6H6)(chd)": {"reaction": "Ru(C6H6)(chd)(g) → Ru(s) + 17/2 C(s) + 7/2 CH4(g)", "electronic energy, and free energy at 200, 300 and 400 °C with each gas at 1 bar, in eV": {"rev-vdW-DF2": [-5.39, -7.0, -7.3, -7.58], "r²SCAN+rVV10": [-5.57, -7.17, -7.47, -7.75], "optB88-vdW": [-5.54, -7.15, -7.45, -7.73], "RPBE": [-4.44, -6.05, -6.35, -6.63]}, "agreement": "The functionals agree on the sign at 300 °C, where they differ by up to 1.12 eV, or 16% of its mean size."}, "O2": {"reaction": "Ru(s) + O2(g) → RuO2(s)", "electronic energy, and free energy at 200, 300 and 400 °C with each gas at 1 bar, in eV": {"rev-vdW-DF2": [-3.52, -2.56, -2.37, -2.18], "r²SCAN+rVV10": [-3.73, -2.77, -2.58, -2.4], "optB88-vdW": [-3.79, -2.83, -2.64, -2.45], "RPBE": [-2.5, -1.54, -1.35, -1.16]}, "agreement": "The functionals agree on the sign at 300 °C, where they differ by up to 1.29 eV, or 58% of its mean size."}}, "decomposition_in_the_gas": {"method": "Single points in Gaussian bases in our DFT code, on PBE0-D3(BJ) structures, for the single steps that a search with the learned potential OrbMol-v2 found likeliest. Saddles have transition-state theory's rates, and bonds that break without one a ceiling, from rejoining at every collision. The rates are for 10 Pa of the vapour in 100 Pa of N2, and are forward ones alone, so less is lost where the products rejoin. Surfaces, chains and routes of several steps aren't counted, and can be far faster. Against 5 measured rates of silanes' and aluminium alkyls' eliminations at high pressure, the rates were off by a mean factor of 18.1 in ωB97M-V, 19.8 in PBE0-D3(BJ) and 86.0 in r²SCAN-D4. As free-energy barriers, in ωB97M-V, 8 differences between them of over 0.2 eV (0.68 on average) were 29% off, and 100% had the right sign. So ωB97M-V missed our pass mark (tenfold, with differences under 50% off and 85% right in sign). No transition metal's rate was checked, nor the slowing at low pressure. These rates aren't in the simulation.", "Ru(C6H6)(chd)": {"fastest_at_400_°C": "Ru(C6H6)(chd) → Ru(chd) + C6H6", "doubts": ["A cyclic diene can pass its hydrogens to the metal and on to another ligand, or lose them as H2, in several steps, which the total lacks.", "Some of these results are doubtful; see the notes after them."], "log10 of a ceiling on the calculated channels' forward rate per second at 200, 300 and 400 °C": {"ωB97M-V": [-14.0, -8.3, -4.3], "PBE0-D3(BJ)": [-14.0, -8.3, -4.3], "r²SCAN-D4": [-15.0, -9.1, -5.0], "ωB97M(2)": [-20.2, -13.4, -8.6], "CCSD(T)": [-17.6, -11.3, -6.8]}, "notes_on_the_results": {"doubts": ["ωB97M-V's energy of Ru(C6H6)(chd) → Ru(chd) + C6H6 is 33 kJ/mol below CCSD(T)'s 338 (both electronic), so the main value is unsure.", "The energy of Ru(C6H6)(chd) → Ru(chd) + C6H6 by ωB97M(2) lies 47 kJ/mol outside the other functionals' 305 to 314 (all electronic). Either side may be wrong."]}}, "O2": {"fastest_at_400_°C": "O2 → 2 O", "log10 of a ceiling on the calculated channels' forward rate per second at 200, 300 and 400 °C": {"ωB97M-V": [-48.3, -38.7, -32.0], "PBE0-D3(BJ)": [-49.1, -39.4, -32.5], "r²SCAN-D4": [-51.4, -41.2, -34.1], "ωB97M(2)": [-47.9, -38.4, -31.7], "CCSD(T)": [-45.8, -36.6, -30.2]}}}}, "simulated_growth": {"about": "Simulated every 25 °C. Growth is the metal's atoms a nm² in the last cycle, and counts from 0.15. It's unlimited, as in chemical vapour deposition, if it's over 30 or if a dose of the precursor by itself still deposits over a quarter as much after 200 to 1,900 s of it, on the shared steps, which lack any traps or routes that this cycle's add. That deposit may then still be changing, by tenfold or more. What one reactant deposits otherwise is named at about that share, and etching is a net loss of the metal. Such rates assume an endless supply of gas. Self-limited growth needn't be saturated, since the cycle may clear the residues that stop a reactant by itself. A window is where growth is self-limited, the metal's share of the deposit is within 9 at.% of the film's, the precursor doesn't go on depositing with its residues, and no foreign solid is named. One is named only if it's favoured at the end of every dose (in unlimited growth, of the precursor's), among the elements and the incomplete set of compounds, nearly all binary, that were calculated. The face also has to hold over one atom a nm² of each of its foreign elements, even if only in whole ligands, so a solid may be favoured within a window too. Of several, the one that gains most for each of its atoms is named, though another may be more stable. Where the cycles swing, and no solid passes that test in all of them, one that passes it in over half of them is named. Wherever growth passed those tests as self-limited, up to five cycles were also run with the precursor's dose 100 times as long, and likewise with that of any co-reactant with Al or Zn. The precursor's part of a deposit is its metal, and that co-reactant's is all the rest. Unless that part was then under 4.5 atoms a nm², or under 7.5 times the usual growth, whole runs followed with the dose 10 and 100 times as long, and one that swings gives its mean. A rise from one length to the next is steep if each usual dose's length adds over 0.15 atoms a nm², and over a quarter of the usual growth. Growth doesn't count as self-limited where that part passes 45 atoms a nm² (80 for the precursor on a metal, with a co-reactant of Si or B, or with one of Al or Zn where the precursor alone deposits under 0.15) with or after a steep rise, even if it then levels off. Where the hundredfold dose gave under 45, but over 13.5 and over 22.5 times the usual growth, a dose 1,000 times as long was run too, which counts only if its own rise is steep. All those runs start from the clean face, which a longer dose can poison sooner, so a rise can be missed. The amounts are given up to 400 °C, and not for the further runs. All four functionals put every checked deposition from a halide, a carbonyl or RuO4 too far uphill, by about half of its enthalpy's mean size, so a lack of growth, or etching, may be false even where they agree.", "doubt": "At 300 °C in optB88-vdW the deposit rises in step with the precursor's dose, though the precursor alone deposits almost nothing. That run has only the shared steps, and may crowd the precursor's own O, N or Si differently, so either result may be false. In the model all sites are alike, and each fragment and top has the best place that was found, so on this face every site can act as the step's edge, and the terraces have no paths of their own. As the precursor lands, a ligand already lets go of much of its hold on the metal, so its binding includes that, and its first barriers aren't those of the whole molecule. Whether a search finds such a form is partly chance, and can make similar precursors' binding differ by over 2 eV. The precursor's carbon has no sink in the model's main runs, so any that stays shuts the face, and limits the growth by assumption. A lack of deposition by the precursor alone, or a window's upper end, is therefore no sign that it's stable. In the other limit, if its carbon can also become graphite with no barrier, which may be too easy, the precursor alone first goes on depositing at 300 °C in rev-vdW-DF2. Only bare C atoms and chains become graphite, so any other fragments can jam the face, and delay that by over 100 K. RuO2 or RuO3 leaves as fast as its vapour pressure in the model allows at 550 to 650 °C in rev-vdW-DF2; 600 to 650 °C in r²SCAN+rVV10; 525 to 650 °C in optB88-vdW; 400 to 575 °C in RPBE. That rate is an upper bound, and the pressure can be several powers of ten off, so any etching, onset or end of growth there is unsure. Growth counts as self-limited at 500 °C in rev-vdW-DF2; 550 °C in r²SCAN+rVV10; 500 to 525 °C in optB88-vdW, though it's unlimited at a lower temperature. Only thresholds tell the two apart, so it may still rise in step with the dose. At 275 °C in optB88-vdW the cycles don't settle, but swing, and their mean is given. Such swings need the model's uniform layer, and may not be real. Up to 400 °C the film is etched as RuO4 in only some functionals (300 to 400 °C in RPBE), so that may be their error. Near or below the simulated amounts of O*, DFT's layers rebuild the face or react, so their saturation is unsure, and a real face may go on reacting.", "rev-vdW-DF2": {"outcomes": {"50 to 250 °C": "no growth of Ru, with solid RuO2 favoured", "275 to 350 °C": "unlimited growth", "375 to 475 °C": "unlimited growth, with solid C favoured", "500 °C": "self-limited growth", "525 to 650 °C": "etching"}, "°C": [100, 150, 200, 250, 300, 350, 400], "Ru in a cycle": [0, 0, 0, 0, 680, 680, 310], "Ru from the precursor alone, with no sink for its carbon": [0, 0, 0, 0, 0, 0, 0], "Ru from the precursor alone, if its residues can form solids, and its carbon graphite, with no barrier": [0, 0, 0, 0, 1.0, 81, 66], "C left in broken ligands by its first dose": [12, 17, 17, 17, 17, 17, 17], "at_250_°C_where_the_cycles_give_no_growth": {"left_on_each_nm2": {"O*": 16, "CHCHC*": 5.6}, "most_limiting_step": "CHCHC* → CHC* + CH*, in the dose and purge of O2. Its barrier on the bare face is 1.29 eV. Made ten times faster both ways, it raises the growth a few cycles later from 0.0024 to 2.5e+02, the most of 23 tried that pile up no residue. Over the last 20 of 200 more cycles the mean growth is 2.5e+02 with that haste, and 0.0024 without."}}, "r²SCAN+rVV10": {"outcomes": {"50 to 300 °C": "no growth of Ru, with solid RuO2 favoured", "325 to 425 °C": "unlimited growth", "450 to 525 °C": "unlimited growth, with solid C favoured", "550 °C": "self-limited growth", "575 to 650 °C": "etching"}, "°C": [100, 150, 200, 250, 300, 350, 400], "Ru in a cycle": [0, 0, 0, 0, 0, 220, 180], "Ru from the precursor alone, with no sink for its carbon": [0, 0, 0, 0, 0, 0, 0], "Ru from the precursor alone, if its residues can form solids, and its carbon graphite, with no barrier": [0, 0, 0, 0, 0, 0.58, 42], "C left in broken ligands by its first dose": [9.8, 16, 17, 17, 17, 17, 17], "at_300_°C_where_the_cycles_give_no_growth": {"left_on_each_nm2": {"O*": 15, "CHCHC*": 5.6}, "most_limiting_step": "CHCHC* → CHC* + CH*, in the dose and purge of O2. Its barrier on the bare face is 1.35 eV. Made ten times faster both ways, it raises the growth a few cycles later from 0.0046 to 1.6e+02, the most of 22 tried that pile up no residue. Over the last 20 of 200 more cycles the mean growth is 1.6e+02 with that haste, and 0.0046 without."}}, "optB88-vdW": {"outcomes": {"50 to 250 °C": "no growth of Ru, with solid RuO2 favoured", "275 °C": "self-limited growth, with solid RuO2 favoured", "300 °C": "growth, with solid RuO2 favoured; the deposit rises steeply with a longer dose of Ru(C6H6)(chd), to several layers", "325 to 375 °C": "unlimited growth", "400 to 475 °C": "unlimited growth, with solid C favoured", "500 to 525 °C": "self-limited growth", "550 to 650 °C": "etching"}, "°C": [100, 150, 200, 250, 300, 350, 400], "Ru in a cycle": [0, 0, 0, 0, 3.6, 430, 98], "Ru from the precursor alone, with no sink for its carbon": [0, 0, 0, 0, 0, 0, 0], "Ru from the precursor alone, if its residues can form solids, and its carbon graphite, with no barrier": [0, 0, 0, 0, 0.17, 51, 31], "atoms a nm² in a cycle with longer doses of Ru(C6H6)(chd)": {"300 °C": {"times as long": [1, 10, 100], "Ru": [3.6, 3.7, 250]}}, "where_the_layer_swings_from_cycle_to_cycle_so_that_the_last_ones'_mean_is_given": "275 °C", "C left in broken ligands by its first dose": [11, 17, 17, 17, 17, 17, 17], "at_250_°C_where_the_cycles_give_no_growth": {"left_on_each_nm2": {"O*": 18, "CHCHC*": 5.6}, "most_limiting_step": "CHCHC* → CHC* + CH*, in the dose and purge of O2. Its barrier on the bare face is 1.34 eV. Made ten times faster both ways, it raises the growth a few cycles later from 0.0012 to 3.5, the most of 22 tried that pile up no residue. Over the last 20 of 200 more cycles the mean growth is 3.5 with that haste, and 0.0012 without."}}, "RPBE": {"outcomes": {"50 to 175 °C": "no growth of Ru, with solid RuO2 favoured", "200 °C": "self-limited growth", "225 to 275 °C": "unlimited growth", "300 to 650 °C": "etching"}, "°C": [100, 150, 200, 250, 300, 350, 400], "Ru in a cycle": [0, -0.011, 7.9, 100, -110, -2800, -22000], "Ru from the precursor alone, with no sink for its carbon": [0, 0.01, 0.1, 0, 0, 0, 0], "Ru from the precursor alone, if its residues can form solids, and its carbon graphite, with no barrier": [0, 0.01, 3.9, 23, 94, 120], "atoms a nm² in a cycle with longer doses of Ru(C6H6)(chd)": {"200 °C": {"times as long": [1, 10, 100], "Ru": [7.9, 10, 71]}}, "C left in broken ligands by its first dose": [1.5, 1.9, 1.4, 1.4, 4.8, 11, 12], "at_175_°C_where_the_cycles_give_no_growth": {"left_on_each_nm2": {"O*": 13, "RuO(chd)*": 1.9, "CHCHC*": 0.33}, "most_limiting_step": "RuO* + O* → RuO2*, in the dose and purge of Ru(C6H6)(chd). Its barrier on the bare face is 1.02 eV. Made ten times faster both ways, it raises the growth a few cycles later from -0.11 to 2.2, the most of 7 tried that pile up no residue. Over the last 20 of 200 more cycles the mean growth is 2.2 with that haste, and -0.11 without."}}, "rev-vdW-DF2, if every adsorbate crowds every other": {"50 to 225 °C": "no growth of Ru, with solid RuO2 favoured", "250 °C": "no growth of Ru", "275 °C": "no growth of Ru, with solid C favoured", "300 to 400 °C": "no growth of Ru, with solid RuO2 favoured", "425 to 450 °C": "etching, with solid RuO2 favoured", "475 to 500 °C": "etching", "525 °C": "unlimited growth, with solid C favoured", "550 to 650 °C": "etching"}}, "one_simulated_cycle": {"about": "Cycle 3 of rev-vdW-DF2's simulation at 275 °C, on each nm². Only the largest amounts are given.", "doses": [{"dose": "Ru(C6H6)(chd)", "gases_given_off_less_taken_up": {"C6H6(g)": 320, "Ru(C6H6)(chd)(g)": -300, "chd(g)": 280, "H2(g)": 18, "H2O(g)": 6.5, "CO(g)": 0.017}, "left_after_its_purge": {"O*": 9.3, "CHCHC*": 5.6}}, {"dose": "O2", "gases_given_off_less_taken_up": {"O2(g)": -23, "CO2(g)": 17, "H2O(g)": 5.6}, "left_after_its_purge": {"O*": 16}}]}, "simulated_window_up_to_400_°C": {"rev-vdW-DF2": "none", "r²SCAN+rVV10": "none", "optB88-vdW": "none", "RPBE": "200 °C", "agreement": "The functionals disagree on whether there is one.", "rev-vdW-DF2, if every adsorbate crowds every other": "none", "what the precursor's own deposition leaves of each window if its carbon can also become graphite with no barrier": {"RPBE": "200 °C"}, "solids_within_a_cycle": "At 275 °C rev-vdW-DF2 favours solid RuO2 after O2, by 0.70 eV an atom. The model keeps such atoms on top, for another dose to remove, so a real film may be less pure, or that solid.", "self-limited growth, without the window's other conditions": {"rev-vdW-DF2": "none", "r²SCAN+rVV10": "none", "optB88-vdW": "275 °C", "RPBE": "200 °C"}}}